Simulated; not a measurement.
{"material": "amorphous SiO₂/largely crystalline HfO₂ with an oxide layer of 75% In and 25% Ti", "family": "dipole layers between amorphous silica and largely crystalline hafnia", "design": {"dopant": "In", "codopant": "Ti", "share": 25}, "added_cations_1e14_per_cm2": {"In": 5.44, "Ti": 1.81}, "method": "Learned potentials made this structure. NEP89 quenched the two films, and PET-MAD relaxed them, and then, with every mass set to 25 u, melted the middle of the stack at 5000 K, held it at 3200 K for 4.5 ps, cooled it to 1400 K in 9 ps and then to 100 K, and relaxed it. r²SCAN at 500 eV (PAW, Γ point, dipole correction) then relaxed it for up to 12 steps, towards 0.12 eV/Å. Atoms tagged 0 stayed where the potentials put them, and those tagged 2 moved as one body. The undoped stacks' and crystalline oxides' values were calculated beforehand in the DFT code, with the same PAW files. A threshold shift is the vacuum step of a blank, which is the same stack with a layer of HfO₂, less this stack's.", "check_against_measurements": "This method missed its check: for six elements, differences between mean shifts were 0.32 V off, where 0.25 was allowed and predicting no change gives 0.44. That supports a large change's direction, and not its size. The other quantities are unchecked. No measured shift was compared for In. Measured with Ti alone, in other stacks: about +0.25 V for 1 nm of its oxide (Maeng et al., Applied Physics Letters 96, 082905, 2010).", "limits": "There is no silicon channel, gate metal or fixed charge, and the layer was put at the interface by hand. The potentials have no explicit long-range electrostatics. PET-MAD's energies favour large dipoles more than r²SCAN's do, so it probably exaggerates differences between layers. The slab's free faces can set its gap. The melt's height is fixed by an assumed volume for each oxide, which the added thickness mostly repeats.", "note": "This is one small glass. Its step scatters from glass to glass by 0.6 to 1.2 V, depending on the layer, so only the mean of many is a prediction. A state's shares are as the DFT code divides it among the atoms, and another division would give other shares.", "zero_of_the_shifts": "The blank only adds HfO₂ to HfO₂, which should shift nothing, yet its vacuum step lies 0.26 ± 0.05 V from that of the stack with no layer, for an unknown cause. So the zero of these shifts is unsure by about that much, and those from the blank were mostly more negative than the measured ones. This layer's mean shift is negative from the blank and positive from the stack with no layer, so the calculation doesn't show which way it moves a threshold.", "threshold_shift_of_all_cells_V": {"mean": -0.043, "standard_error": 0.065, "cells": 127, "mean_from_the_stack_with_no_layer": 0.22}, "r2SCAN": {"vacuum_step_hafnia_less_silica_eV": -1.267, "slab_gap_eV": 2.615, "highest_filled_state_shares": {"O": 0.94, "Si": 0.0, "Hf": 0.06, "Ti": 0.0, "In": 0.0}, "lowest_empty_state_shares": {"O": 0.2, "Si": 0.0, "Hf": 0.03, "Ti": 0.77, "In": 0.0}, "threshold_shift_V": -0.072, "largest_force_left_eV_per_angstrom": 0.083, "dopants": {"In": {"effective_coordination_number": 4.8, "oxygen_bond_angstrom": 2.126, "share_of_its_oxygens_on_Si": 0.36, "share_of_its_oxygens_on_Hf": 0.64}, "Ti": {"effective_coordination_number": 4.45, "oxygen_bond_angstrom": 1.879, "share_of_its_oxygens_on_Si": 0.55, "share_of_its_oxygens_on_Hf": 0.64}}, "Si_O_Si_bridges": 41, "oxygens_on_one_Si": 14, "O_O_bonds": 0}, "structure_from_the_learned_potentials": {"cell_angstrom": [10.5, 10.5, 29.0], "elements": "O Si O O O O Si O O O Si O O O Si O O Si O Si O Si O O O Si O Si Si O Si Si O O O O Si O O O O O Si O O O O O Si Si Si Si O O O O O O O O Si O O Si Si Si O O Si O Si O Hf O O O Hf Hf Hf O O O Hf Hf O O O Hf Hf O O Hf O O O O Hf O O Hf Hf Hf O O O O O O Hf O Hf O O O O O Hf O Hf Hf O Hf O Hf O O O O O O Hf O Hf O O O O O Hf Hf O O O O O O Ti Ti In In O O O In In O O O O O In O O In O", "tags": "101011110110010110111010100010111101110000100001001010100100000101101100222222211122122112121111122112221122211121212121212121212211221212111211111111111111111111111", "positions_angstrom": [[7.476, 4.817, 15.328], [9.276, 6.598, 8.774], [2.245, 10.273, 10.946], [2.996, 5.014, 5.057], [6.667, 1.964, 11.128], [10.197, 6.889, 12.43], [0.224, 3.533, 15.616], [10.432, 9.663, 11.887], [1.563, 6.036, 6.788], [8.748, 6.328, 10.279], [0.903, 0.411, 11.556], [9.256, 2.443, 7.341], [2.486, 1.594, 8.781], [6.185, 6.952, 14.563], [8.118, 1.306, 7.23], [8.972, 2.878, 10.146], [3.211, 4.961, 10.92], [5.619, 5.34, 8.328], [4.328, 1.209, 10.65], [3.147, 0.49, 9.822], [7.271, 2.021, 15.846], [3.418, 9.474, 7.311], [5.145, 1.708, 13.165], [8.483, 7.932, 8.256], [5.807, 9.972, 12.106], [4.455, 5.193, 5.76], [5.246, 6.572, 5.398], [1.819, 4.564, 6.124], [4.624, 3.256, 13.276], [4.248, 5.209, 7.418], [5.514, 0.988, 11.715], [0.128, 2.942, 10.086], [0.029, 4.623, 16.834], [1.913, 5.581, 13.083], [0.328, 7.123, 8.72], [8.11, 8.383, 12.016], [8.838, 9.869, 12.121], [3.035, 3.289, 12.912], [0.644, 3.569, 8.629], [4.739, 2.2, 7.474], [10.146, 8.079, 6.346], [4.772, 8.794, 6.735], [8.724, 6.881, 11.793], [6.522, 4.073, 7.809], [7.016, 1.912, 6.196], [3.622, 9.763, 8.914], [6.17, 6.789, 7.856], [8.439, 0.238, 10.806], [5.922, 2.996, 6.718], [5.887, 7.631, 6.482], [7.902, 1.619, 10.154], [8.675, 8.676, 6.83], [0.435, 1.387, 10.339], [8.685, 10.321, 6.879], [0.843, 3.839, 11.263], [0.257, 4.085, 6.021], [2.465, 3.141, 6.646], [5.24, 7.935, 18.685], [2.119, 8.528, 7.164], [7.323, 1.287, 8.645], [10.026, 3.853, 7.475], [3.101, 0.407, 6.578], [5.366, 3.873, 5.458], [4.701, 5.483, 11.355], [0.922, 7.451, 7.227], [7.499, 6.086, 14.282], [5.36, 4.308, 12.312], [9.201, 5.213, 7.875], [2.174, 4.369, 12.005], [5.499, 5.484, 9.94], [3.167, 1.871, 7.326], [7.318, 8.254, 5.992], [9.644, 2.412, 22.413], [8.289, 9.416, 23.874], [3.038, 5.912, 23.884], [8.289, 5.911, 23.875], [9.657, 5.911, 22.407], [6.988, 4.159, 23.513], [9.657, 9.413, 22.405], [9.662, 5.798, 20.241], [6.685, 9.724, 15.438], [5.124, 2.334, 17.307], [1.742, 7.661, 23.514], [6.994, 7.662, 23.505], [2.833, 0.546, 18.27], [8.23, 0.676, 21.924], [5.839, 2.414, 23.942], [8.502, 4.27, 19.867], [3.313, 7.859, 19.677], [2.981, 4.154, 21.933], [7.392, 7.096, 17.627], [1.734, 0.664, 23.521], [7.994, 4.261, 17.8], [1.624, 9.027, 19.943], [4.225, 5.91, 20.108], [0.034, 0.698, 18.774], [8.721, 0.434, 19.46], [0.587, 2.412, 23.943], [5.51, 4.16, 22.129], [3.641, 3.595, 16.408], [2.785, 3.99, 19.903], [4.405, 5.912, 22.411], [0.261, 4.159, 22.131], [5.849, 5.917, 23.933], [5.342, 4.781, 17.25], [1.479, 2.627, 20.142], [2.993, 7.664, 21.929], [5.508, 0.666, 22.129], [4.392, 2.413, 22.42], [1.817, 3.144, 15.563], [4.739, 0.792, 19.02], [10.281, 4.381, 14.303], [5.85, 9.41, 23.935], [3.448, 0.985, 15.462], [5.52, 7.664, 22.117], [6.657, 0.067, 19.092], [6.987, 0.665, 23.512], [6.833, 5.194, 20.063], [4.404, 9.414, 22.413], [2.942, 9.608, 16.444], [3.03, 2.415, 23.902], [1.721, 6.153, 17.251], [8.231, 4.153, 21.925], [5.809, 6.041, 18.713], [0.597, 5.916, 23.938], [8.454, 10.089, 17.448], [3.038, 9.415, 23.885], [4.239, 2.509, 20.107], [0.261, 0.666, 22.13], [2.98, 0.676, 21.934], [6.647, 9.11, 17.536], [3.23, 5.533, 15.865], [1.736, 4.159, 23.52], [8.281, 2.414, 23.893], [4.186, 9.698, 20.247], [0.271, 7.663, 22.12], [1.803, 6.282, 19.382], [8.244, 7.664, 21.92], [1.605, 0.607, 19.839], [8.902, 6.017, 16.835], [9.388, 9.292, 20.299], [0.597, 9.409, 23.936], [10.323, 7.076, 17.674], [2.77, 7.901, 17.6], [7.789, 5.88, 12.705], [2.587, 4.31, 17.947], [0.27, 6.122, 13.968], [6.712, 3.62, 16.563], [5.776, 8.744, 13.682], [1.482, 1.155, 14.726], [3.863, 8.645, 14.784], [4.965, 3.532, 14.838], [1.087, 1.35, 12.82], [3.465, 6.69, 14.177], [5.468, 1.0, 15.526], [8.903, 6.755, 14.931], [1.144, 9.977, 15.826], [1.18, 6.899, 15.276], [4.91, 10.107, 17.239], [10.088, 2.046, 15.616], [8.721, 0.425, 15.546], [4.56, 6.8, 12.317], [8.984, 2.361, 20.186], [0.073, 7.636, 19.716], [8.56, 0.051, 13.543]]}, "structure_after_r2SCAN": {"cell_angstrom": [10.5, 10.5, 29.0], "elements": "O Si O O O O Si O O O Si O O O Si O O Si O Si O Si O O O Si O Si Si O Si Si O O O O Si O O O O O Si O O O O O Si Si Si Si O O O O O O O O Si O O Si Si Si O O Si O Si O Hf O O O Hf Hf Hf O O O Hf Hf O O O Hf Hf O O Hf O O O O Hf O O Hf Hf Hf O O O O O O Hf O Hf O O O O O Hf O Hf Hf O Hf O Hf O O O O O O Hf O Hf O O O O O Hf Hf O O O O O O Ti Ti In In O O O In In O O O O O In O O In O", "tags": "101011110110010110111010100010111101110000100001001010100100000101101100222222211122122112121111122112221122211121212121212121212211221212111211111111111111111111111", "positions_angstrom": [[7.221, 4.682, 15.142], [9.276, 6.598, 8.774], [2.254, 10.341, 10.977], [2.996, 5.014, 5.057], [6.668, 1.944, 11.162], [10.018, 6.837, 12.334], [-0.102, 3.429, 15.389], [10.376, 9.536, 11.676], [1.563, 6.036, 6.788], [8.647, 6.244, 10.205], [0.784, 0.347, 11.392], [9.256, 2.443, 7.341], [2.486, 1.594, 8.781], [5.941, 6.839, 14.46], [8.118, 1.306, 7.23], [8.938, 2.852, 10.144], [3.103, 4.937, 10.862], [5.619, 5.34, 8.328], [4.348, 1.252, 10.57], [3.15, 0.5, 9.811], [6.955, 1.861, 15.692], [3.418, 9.474, 7.311], [5.049, 1.669, 13.102], [8.483, 7.932, 8.256], [5.699, 9.928, 12.022], [4.455, 5.193, 5.76], [5.246, 6.572, 5.398], [1.819, 4.564, 6.124], [4.497, 3.206, 13.194], [4.248, 5.209, 7.418], [5.484, 0.96, 11.667], [0.078, 2.858, 10.017], [-0.277, 4.531, 16.596], [1.712, 5.48, 12.994], [0.328, 7.123, 8.72], [7.978, 8.332, 11.844], [8.789, 9.76, 12.006], [2.922, 3.201, 12.802], [0.644, 3.569, 8.629], [4.739, 2.2, 7.474], [10.146, 8.079, 6.346], [4.772, 8.794, 6.735], [8.546, 6.822, 11.695], [6.522, 4.073, 7.809], [7.016, 1.912, 6.196], [3.622, 9.763, 8.914], [6.17, 6.789, 7.856], [8.382, 0.193, 10.748], [5.922, 2.996, 6.718], [5.887, 7.631, 6.482], [7.876, 1.6, 10.154], [8.675, 8.676, 6.83], [0.354, 1.272, 10.117], [8.685, 10.321, 6.879], [0.762, 3.723, 11.209], [0.257, 4.085, 6.021], [2.465, 3.141, 6.646], [4.837, 7.77, 18.451], [2.119, 8.528, 7.164], [7.323, 1.287, 8.645], [10.026, 3.853, 7.475], [3.101, 0.407, 6.578], [5.366, 3.873, 5.458], [4.577, 5.48, 11.308], [0.922, 7.451, 7.227], [7.249, 5.982, 14.142], [5.223, 4.31, 12.284], [9.201, 5.213, 7.875], [2.065, 4.301, 11.925], [5.432, 5.489, 9.932], [3.167, 1.871, 7.326], [7.318, 8.254, 5.992], [9.209, 2.228, 22.194], [7.854, 9.231, 23.654], [2.603, 5.727, 23.664], [7.853, 5.727, 23.655], [9.222, 5.726, 22.187], [6.552, 3.975, 23.293], [9.221, 9.228, 22.185], [9.272, 5.614, 20.009], [6.385, 9.57, 15.236], [4.794, 2.13, 17.166], [1.307, 7.477, 23.294], [6.558, 7.478, 23.285], [2.471, 0.366, 18.061], [7.795, 0.491, 21.704], [5.404, 2.229, 23.722], [8.102, 4.093, 19.656], [2.938, 7.697, 19.469], [2.545, 3.97, 21.713], [7.032, 6.939, 17.462], [1.299, 0.479, 23.301], [7.675, 4.104, 17.592], [1.233, 8.851, 19.753], [3.84, 5.743, 19.9], [-0.327, 0.484, 18.614], [8.341, 0.249, 19.264], [0.151, 2.228, 23.723], [5.074, 3.975, 21.909], [3.311, 3.373, 16.234], [2.367, 3.817, 19.689], [3.969, 5.728, 22.191], [-0.174, 3.975, 21.911], [5.414, 5.733, 23.714], [5.005, 4.566, 17.105], [1.074, 2.452, 19.92], [2.558, 7.48, 21.709], [5.073, 0.482, 21.909], [3.957, 2.229, 22.2], [1.49, 3.062, 15.309], [4.393, 0.638, 18.812], [9.971, 4.274, 14.069], [5.415, 9.226, 23.715], [3.123, 0.984, 15.328], [5.084, 7.479, 21.897], [6.273, -0.142, 18.901], [6.552, 0.48, 23.292], [6.461, 5.058, 19.864], [3.969, 9.229, 22.193], [2.575, 9.506, 16.298], [2.595, 2.23, 23.682], [1.391, 5.984, 17.064], [7.796, 3.968, 21.705], [5.425, 5.879, 18.52], [0.162, 5.731, 23.718], [8.092, 9.924, 17.278], [2.603, 9.23, 23.665], [3.827, 2.321, 19.91], [-0.175, 0.482, 21.91], [2.544, 0.491, 21.714], [6.283, 8.929, 17.331], [2.941, 5.378, 15.739], [1.3, 3.975, 23.3], [7.846, 2.229, 23.673], [3.777, 9.527, 20.031], [-0.164, 7.478, 21.9], [1.437, 6.088, 19.172], [7.809, 7.48, 21.7], [1.258, 0.424, 19.66], [8.556, 5.874, 16.692], [8.965, 9.09, 20.088], [0.161, 9.225, 23.716], [9.992, 6.941, 17.47], [2.376, 7.791, 17.41], [7.556, 5.847, 12.558], [2.231, 4.094, 17.731], [0.016, 6.013, 13.847], [6.378, 3.471, 16.341], [5.461, 8.576, 13.483], [1.159, 1.063, 14.532], [3.562, 8.583, 14.626], [4.768, 3.473, 14.767], [0.757, 1.331, 12.636], [3.157, 6.616, 14.115], [5.163, 0.81, 15.353], [8.648, 6.636, 14.8], [0.796, 9.896, 15.627], [0.957, 6.834, 15.112], [4.559, 9.942, 17.02], [9.762, 1.953, 15.445], [8.467, 0.278, 15.429], [4.382, 6.806, 12.255], [8.564, 2.179, 19.963], [-0.312, 7.466, 19.511], [8.552, -0.124, 13.452]]}, "run_times": ["melt and quench of 2 cells with the learned potential PET-MAD, 64 runs (165 atoms): 2,012 to 5,506 s each on 4 vCPUs (AMD EPYC, Intel Xeon).", "r²SCAN relaxation, 127 runs (165 atoms): 102 to 1,129 s each on 16 vCPUs (AMD EPYC, Intel Xeon).", "HSE06 single point, 4 runs (165 atoms): 474 to 1,427 s each on 16 vCPUs (AMD EPYC, Intel Xeon)."]}